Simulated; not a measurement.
{"formula": "Pd2Ge", "space_group": "P-62m", "property": "the formation energy and the cohesive energy", "method": {"name": "the RPA on formation and cohesion, starting from the crystal as relaxed in r²SCAN", "program": "VASP 6.6.1", "as_run": ["VASP calculated the energy by the RPA, with exact exchange, on r²SCAN's orbitals, for the structure that r²SCAN relaxed, and moved no atom."], "by_quantity": ["formation energy, cohesive energy: RPA"], "in_general": "Exact exchange plus correlation in the random-phase approximation (RPA), on r²SCAN's orbitals, for the relaxed crystal, its elements and most free atoms, without vibrations. It takes metals and magnets. In our tests it missed 41 measured formation enthalpies by 0.05 eV per atom on average, and r²SCAN by 0.07. Twelve light insulators' cohesive energies were 0.1 to 0.4 eV per atom below the measurements in Goldzak et al. (2022). VASP gives the exchange and correlation energies. In a second check, our DFT code repeats them for the crystal and most elements, but no free atom. Our own scripts combine and extrapolate runs with several cutoffs, k-meshes, boxes and frozen cores.", "caveats": ["The error is judged from the changes with the k-mesh and from tests against a second program. The cohesive energy's error also has an allowance for the free atoms, which is largest, and partly a guess, for an open d shell. Both errors leave out the RPA's own error.", "The RPA's orbitals, r²SCAN's and not PBEsol's, were chosen here partly because they matched measured energies and volumes slightly better, in tests that may have included this crystal."]}, "notes": ["VASP calculated the energy by the RPA, with exact exchange, on r²SCAN's orbitals, for the structure that r²SCAN relaxed, and moved no atom.", "The exact exchange has a correction for the frozen outer core of Ge, from separate runs with and without those shells in the valence.", "The error is judged from the changes with the k-mesh and from tests against a second program. The cohesive energy's error also has an allowance for the free atoms, which is largest, and partly a guess, for an open d shell. Both errors leave out the RPA's own error. Between two forms of one formula the elements cancel, which usually leaves an error of 0.01 to 0.025 eV per atom. The calculations went as far as 45 k-points for Pd₂Ge, with reduced cutoffs on the finest mesh."], "values": {"formation_energy_by_the_RPA_in_eV_per_atom": -0.56, "cohesive_energy_by_the_RPA_in_eV_per_atom": 4.23}, "structure": {"cell": {"a": 6.671, "c": 3.514}, "sites": [["Pd", "3f", 0.3931, 0, 0], ["Pd", "3g", 0.733, 0, 0.5], ["Ge", "1a", 0, 0, 0], ["Ge", "2d", "1/3", "2/3", 0.5]], "relaxed_in": "r²SCAN", "starting_structure": "a calculated one from the Materials Project"}, "notes_on_the_results": {"notes": ["Formation energy by the RPA: −0.56 ± 0.03 eV per atom, from fcc Pd (space group Fm-3m) and Ge (space group Fd-3m), whose energies were found beforehand. Solid Pd and Ge are as r²SCAN+rVV10 relaxed them.", "r²SCAN itself gives a formation energy of −0.522 eV per atom. From the RPA's forms of the elements, without the false moments that it gives metallic Pd, it would give about −0.53.", "Cohesive energy by the RPA: 4.23 ± 0.09 eV per atom, from free atoms, without zero-point motion. For comparison, it gives 3.57 for fcc Pd and 3.87 for Ge, in eV per atom.", "r²SCAN itself gives a cohesive energy of 4.55 eV per atom. On the same structure as the RPA, exact exchange alone gives 1.0 eV per atom."], "on_the_method": {"uncertainty_of_the_calculation": {"formation energy": "0.03 eV per atom", "cohesive energy": "0.09 eV per atom"}}}, "run_times": {"this_calculation": ["Choice of k-meshes: 1 s on 4 vCPUs (AMD EPYC).", "VASP, r²SCAN ground state (9 atoms, 2,592 k-points): 6.0 min on 16 vCPUs (Intel Xeon).", "VASP, RPA@r²SCAN total energy with its ground state (9 atoms, 12 k-points, 460 eV cutoff, all bands, 307 eV response cutoff): 92 min on 32 vCPUs (AMD EPYC).", "VASP, EXX@r²SCAN energy with its ground state, 2 runs (9 atoms, 16 k-points): 1.9 to 3.5 min each on 16 vCPUs.", "VASP, RPA@r²SCAN total energy at reduced cutoffs with its ground state (9 atoms, 12 k-points, 380 eV cutoff, bands to 220 eV, 150 eV response cutoff): 6.1 min on 16 vCPUs (Intel Xeon).", "VASP, RPA@r²SCAN total energy at reduced cutoffs with its ground state, 2 runs (9 atoms, 380 eV cutoff, bands to 220 eV, 150 eV response cutoff): 11 min (20 k-points) and 36 min (45 k-points) on 32 vCPUs (AMD EPYC).", "Together these used 79 vCPU-hours."]}}